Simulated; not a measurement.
{"film": "Rh", "face": "Rh(111)", "precursor": "[RhCl(PF3)2]2", "co_reactants": ["SiH4"], "about": "A calculated cycle of thermal atomic layer deposition (ALD), in growth on one face of the film itself, so it says nothing of nucleation on another material. Its values are calculated, and use a measurement only where they say so. The precursor and the process may never have been tried, and volatility wasn't calculated. * marks an adsorbed species, (g) a gas and (s) a solid. Formulas show which atoms are joined, and no multiple bonds.", "caveat": "In rev-vdW-DF2's tests of this slab with Cl, CO and an adatom, a finer k-mesh than the energies' moved an energy of adsorption by up to 0.01 eV (0.6%), a wider cell (where the site was the same) by 0.04 eV (2.1%), and more held layers by 0.06 eV (3.0%), where the percentages are of those energies' mean size. The clean slab has no moment in rev-vdW-DF2, but r²SCAN+rVV10 has a magnetic state that is 3 meV an atom lower, which isn't used.", "series": ["Thermal ALD on Rh(111) with SiH4, in which the metal's precursor changes", "Thermal ALD on Rh(111) from [RhCl(PF3)2]2, in which the co-reactant changes", "Thermal ALD from [RhCl(PF3)2]2 and SiH4, in which the film or its face changes"], "conditions": "[RhCl(PF3)2]2 at 10 Pa for 2 s, then SiH4 at 100 Pa for 10 s, each followed by 5 s in vacuum. Single RhCl(PF3)2 units are in equilibrium with larger molecules, which are taken to land as such units with no barrier.", "method": {"slab": "The slab was cut from the crystal at rev-vdW-DF2's lattice (a = 3.811 Å), and is 6.6 Å thick, with its lowest 50% of atoms held.", "dft": "Plane-wave PAW DFT in our DFT code. Each adsorbed fragment and each step was calculated alone on a slab about 11 to 14 Å wide. Learned potentials proposed poses and paths, and rev-vdW-DF2 gave the structures and the adsorbates' harmonic vibrations. r²SCAN+rVV10, optB88-vdW and RPBE are single points on those. optB88-vdW is close kin to rev-vdW-DF2, so their agreement shows little. RPBE has no dispersion, and can leave a molecule unbound on those structures, which acts as a false barrier to its landing, so its kinetics means little for bulky precursors.", "network": "The steps were listed by rule: the loss of each ligand, the scissions of small fragments, chosen transfers of H and of ligands, and the ways to volatile products. A step outside that list may be faster. A metal complex or silane that any of our cycles doses is taken only in the pose in which it lands, even where a step makes it on the face. Some have a form that is lower by 0.2 to about 2 eV, so such a step can be far too slow.", "rates": "Harmonic transition-state theory, on the adsorbates' own modes less a saddle's lowest, with those under 50 cm⁻¹ raised to that, and ideal gases with their full entropy. There's no tunnelling, and equivalent paths count once. Diffusion and a molecule's landing in its adsorbed state are assumed to have no barrier. An atom joins or leaves a solid, with no barrier, as a bare adatom. On a flat face a lone one usually lies well above the solid, so the last ligand may leave more easily at a real step or island. A metal atom can also do so with one of the face's O, as at a kink, and in a further run with one halogen. Either can give etching, which may or may not be real. Where DFT's layers of a compound film's own elements, or of Al or Zn, gather into islands, atoms also pass straight between those and the solids, which can speed etching as well as growth, though a step's values are a lone adatom's. Other atoms first have to leave theirs.", "simulation": "Our own mean-field rate equations, with 15 sites a nm² and nothing fitted to measurements, ran from the clean face for up to 100 cycles. Residues can go on building up for thousands, so even a growth that isn't marked as still changing may later fall, or stop. By-products never return, one with a metal, Si or B but no C or H leaves no faster than its vapour pressure in that functional allows (where it isn't also a reactant, and the calculated solids and 100 Pa of O2 can make it up; RPBE's is often many powers of ten above the others', and can give false etching), and the face keeps its structure. In a cycle, residues stay on top and block the face, and a solid that their chemical potentials favour is only noted. The precursor was also run by itself, on the steps that all its cycles on this face share, and once more with its metal's carbides, nitrides, oxides and phosphides free to grow and one atomic layer of the film within reach. Any carbon of its own can also become graphite, with no barrier, in a third such run, and in no other. In those three its own O, and its N except on a nitride, are crowded as its other fragments are. No other solid has a surface of its own, so the model can miss the growth of an oxide that ends a real window. The cycles ended sooner only where they repeated exactly, or were very slow to integrate. Any others are marked as still changing if their deposit varied by over 5% plus 0.005 atoms a nm² in the last 30, unless they swing. A swing's mean can depend on the time steps. Si or B that nothing takes up stays adsorbed, so its dose limits itself by assumption. Bare foreign adatoms that are under 1e-20 a site name no solid, unless the face also holds islands of them, or bare carbon chains. A gas whose solids weren't calculated is assumed to have another halide's vapour pressure: RhCl3 takes RhI3's. In rev-vdW-DF2 at 300 °C, 37 pairs of one metal's like chlorides, bromides and iodides, of which at least one was under 100 Pa, differed by a mean 0.8 powers of ten (6% of the free energy of vaporisation), and Mo's and Rh's fluorides by up to 4.", "crowding": "A fragment's binding weakens as in DFT's layers of it, or of one with the same two or more atoms other than H, and steeply beyond the densest, which a small cell can make too sharp for a large ligand. Any other, and NH3, is raised by the layer's spreading pressure times its van der Waals footprint, and if it's volatile by at most its binding. Any attraction in DFT's layers is left out, unless single atoms gather into islands. A gas with a calculated vapour pressure counts as volatile above 1e-4 Pa, a sharp switch that can itself start or stop the growth. Only this cycle's own layers lend their curves, so another cycle on this face may crowd the same fragment differently. A molecule that may lie on top of the layer takes almost no room, so one that evaporates slowly can pile up past a layer. A metal complex's saddle is raised as its reactants are, and any other by the mean of its two sides. There are no hydrogen bonds between unlike species, so NH3 and H2O are hindered too much. In 5678 of our rev-vdW-DF2 calculations of a fragment or a saddle in a layer of another, made after this rule was chosen, the mean rise was 0.52 eV, and 0.80 eV by this rule, whose mean error was 0.50 eV (77% of the rises' mean size). 40% of those layers were of O, CO, Cl or F, and 75% on pure metals. A full layer can jam, since a step's products need their whole size in it, which can give a false lack of growth. Growth can be very sensitive to those sizes: making one residue 7% smaller cut one cycle's a hundredfold, and giving fragments that differ only in H their own sizes, in place of one, moved some onsets by over 200 K, in several functionals alike. The model also assumes that H crowds only H, that bare metal atoms crowd only each other, that a co-reactant's own O, N, halogen, Si, B, Al or Zn species crowd only each other (but for O beside a halide or oxide precursor), and that all the rest crowd each other. In DFT's layers those groups do crowd each other. The assumption stands in for a real layer's defects and for reactions on top of it, so the groups' amounts can add up to more than a real face holds. One further run has a single group."}, "checks_against_measurements": ["This model missed our pass mark against published processes (70% of each outcome right, and temperatures within 50 K, better than guessing their median and 75% in order). So did an earlier version, whose cases guided its changes. It ran at its own doses, on flat faces, and is fitted to no case, but wasn't built blind to any. Growth counted, self-limited or not, at any temperature that the paper tried, unless one foreign solid stayed favoured. The figures are rev-vdW-DF2's. Its new cases are too few for a pass. Of 6 processes that grew the metal, it grew it in 3, but all of those are just old cases with one more dose. In 6 that grew an oxide or a nitride, it grew no metal, but nothing else either. For 7 precursors, its temperatures of decomposition were a mean 219 K from the published ones (42% of the absolute temperature; +162 K with its sign), or 120 K (23%; +40 K) if their carbon can become graphite, against 85 K for guessing their median. Many of the published ones are only upper bounds, and one is disputed. On the old cases, which are no test of the changes, it grew the metal in 19 of the 24 that did (RPBE in 4, and rev-vdW-DF2 in 2 if every adsorbate crowds every other), and wrongly in 3 of the 11 that didn't. It was off by 78 K (16%; +58 K) in 18 lowest reported temperatures of growth, against 47 K for guessing, and by 267 K (50%; +255 K) in 8 of decomposition, or 126 K (24%; +37 K) with graphite, against 86 K. Temperatures outside 50 to 650 °C count as those ends, and without graphite 9 of the 15 precursors didn't decompose below 650 °C. Most of the processes that grew the metal burn the ligands of Ru, Rh or Ir, and none confirms the model's growth from a chloride, or of a silicide or an aluminide.", "Against the tabulated enthalpies of 26 whole reactions of 12 precursors (halides, carbonyls and RuO₄), for each molecule of precursor, the mean absolute error was 1.57 eV (47% of the mean size) in rev-vdW-DF2, 1.59 (47%) in r²SCAN+rVV10, 1.94 (57%) in optB88-vdW and 1.76 (52%) in RPBE. Every one was too far uphill in every method, so the methods' spread doesn't show this error. VASP repeated three of them in all but RPBE, and was a further 0.05 to 0.36 eV uphill (2% to 13% of the error). In rev-vdW-DF2, 93 differences between them of over 0.3 eV (5.1 on average) were 15% off, and 95% had the right sign. So rev-vdW-DF2 missed our pass mark (0.5 eV and 15%). For 3 that burn two precursors' ligands, the mean absolute error was 5.53 eV (8.9% of the mean size) in rev-vdW-DF2, 4.46 (7.1%) in r²SCAN+rVV10, 5.67 (9.1%) in optB88-vdW and 4.88 (7.8%) in RPBE. So rev-vdW-DF2 missed our pass mark (the same).", "Against 15 barriers of small molecules on Ru, Rh, Ir and NiAl, derived from measurements (three are those of functionals that match molecular beams, one of them RPBE), the mean absolute error was 0.41 eV (46% of the mean size) in rev-vdW-DF2, 0.50 (55%) in r²SCAN+rVV10, 0.35 (39%) in optB88-vdW and 0.16 (18%) in RPBE. On average rev-vdW-DF2 put the 7 from the gas 0.56 eV (77%) too low, the 5 splittings on the surface 0.29 eV (31%) too low and the 3 recombinations 0.28 eV (22%) too high. In rev-vdW-DF2, 29 differences between them of over 0.2 eV (0.87 on average) were 58% off, and 86% had the right sign. So rev-vdW-DF2 missed our pass mark (0.2 eV and 25%, with differences under 50% off and 85% right in sign). RPBE met it. Trends between faces are barely tested. No measured case had a halogen, a precursor or a large ligand, or was on Mo or a silicide.", "Against 9 binding energies of H, O and small molecules on Ru, Rh and Ir, derived from measurements, the mean absolute error was 0.33 eV (29% of the mean size) in rev-vdW-DF2, 0.49 (43%) in r²SCAN+rVV10, 0.33 (29%) in optB88-vdW and 0.29 (25%) in RPBE. In rev-vdW-DF2, all of them were too strong. RPBE's error is mostly that of NH₃ and two alkanes, which it binds too weakly or not at all. In rev-vdW-DF2, 7 differences between them of over 0.2 eV (0.61 on average) were 25% off, and 100% had the right sign. So rev-vdW-DF2 missed our pass mark (0.2 eV and 25%, with differences under 50% off and 85% right in sign). Trends between faces are barely tested. No measured case had a halogen, a precursor or a large ligand, or was on Mo or a compound."], "this_network": {"fragments": 48, "steps": {"with a saddle": 39, "with no saddle on their lowest proposed path": 6, "with an estimated top": 7, "dropped, since a fragment of theirs falls apart by itself": 11}, "layers": 9}, "how_steps_are_given": "Each functional's list is the reaction energy and the barrier (electronic, in eV), and log10 of the rate constant per second at 200, 300 and 400 °C. All are for the bare face, and count from reactants that lie apart, so crowding changes them. A rate is the constant times each reactant's coverage, and a landing's is for one site at its dose's pressure. The bonds and the prefactor are rev-vdW-DF2's, and the prefactor goes with the electronic barrier at 300 °C. The lists of fastest steps rank only scissions, chosen transfers and desorption, and not additions or most other reverse steps, which may be faster.", "cycle": {"simulation": "rev-vdW-DF2's at 200 °C", "outcome": "self-limited growth, with solid Rh2Si favoured", "its last cycle's balance for each Rh atom, to two figures, without traces but with side reactions, which an endless supply of gas can make huge": "0.5 [RhCl(PF3)2]2(g) + 0.61 SiH4(g) → Rh(s) + 2 PF3(g) + 0.36 SiCl2(g) + 0.21 SiH3Cl(g) + 0.86 H2(g)", "doubt": "For its gases to leave at 200 °C, the model's crowding has to weaken their binding: SiCl2's by at least 1.6 eV and SiH3Cl's by at least 2.1 eV. On a real face they may stay, or react in another way.", "route": "One closed route along that cycle's net flows, for one unit of Rh. Others run beside it, so its net reaction needn't be the balance.", "net": {"reaction": "1/2 [RhCl(PF3)2]2(g) + 1/2 SiH4(g) → Rh(s) + 2 PF3(g) + 1/2 SiCl2(g) + H2(g)", "electronic energy, and free energy at 200, 300 and 400 °C with each gas at 1 bar, in eV": {"rev-vdW-DF2": [0.95, -1.08, -1.46, -1.84], "r²SCAN+rVV10": [1.67, -0.36, -0.75, -1.12], "optB88-vdW": [1.0, -1.03, -1.41, -1.78], "RPBE": [0.87, -1.17, -1.55, -1.92]}, "agreement": "The functionals agree on the sign at 300 °C, where they differ by up to 0.80 eV, or 62% of its mean size.", "by_other_methods": {"about": "Enthalpy at 298 K, partly from measurement. The gases and the solid's free atoms are in each method, in Gaussians, with rev-vdW-DF2's vibrations. The atoms condense by their elements' measured enthalpies of sublimation (CRC Handbook, 2000), and a compound forms from its elements in rev-vdW-DF2. It has no spin–orbit coupling, whose lowering of a heavy atom would put deposition further downhill. No rate or simulation uses it. Against the tabulated enthalpies of 12 reductions of gaseous halides and oxides by H₂, the mean absolute error was 0.46 eV (20% of the mean size) in ωB97M-V, 0.55 (23%) in ωB97M(2) and 0.35 (15%) in CCSD(T). So ωB97M-V missed our pass mark (0.5 eV and 15%). On the 26 reactions by which the slabs' methods were checked, the mean absolute error was 0.72 eV (21% of the mean size) in ωB97M-V, 0.85 (25%) in ωB97M(2) and 0.32 (9.4%) in CCSD(T). On the 3 that burn ligands, the mean absolute error was 1.68 eV (2.7% of the mean size) in ωB97M-V, 1.68 (2.7%) in ωB97M(2) and 0.32 (2.1%) in CCSD(T) (on the 1 that gave a value). No scored case had Rh or Ir.", "enthalpy_at_25_°C_eV": {"ωB97M-V": 0.56, "ωB97M(2)": 1.16}}}, "doses": [{"dose": "[RhCl(PF3)2]2", "sum": "1/2 [RhCl(PF3)2]2(g) + 1/2 Si* → Rh(s) + 2 PF3(g) + 1/2 SiCl2(g)", "steps": [{"step": "[RhCl(PF3)2]2(g) → 2 RhCl(PF3)2*", "times": "1/2", "rev-vdW-DF2": [-4.31, 0.0, 3.5, 3.5, 3.4], "r²SCAN+rVV10": [-5.19, 0.0, 3.5, 3.5, 3.4], "optB88-vdW": [-4.4, 0.0, 3.5, 3.5, 3.4], "RPBE": [-1.32, 0.0, 3.5, 2.3, 0.3]}, {"step": "RhCl(PF3)2* → RhCl(PF3)* + PF3*", "rev-vdW-DF2": [-0.41, 0.13, 11.8, 12.0, 12.2], "r²SCAN+rVV10": [-0.51, 0.19, 11.1, 11.5, 11.7], "optB88-vdW": [-0.37, 0.13, 11.8, 12.0, 12.2], "RPBE": [-0.46, 0.08, 12.3, 12.5, 12.6], "bonds_at_the_saddle": "Rh–P 3.09 Å", "log10_prefactor": 13.1}, {"step": "RhCl(PF3)* → RhCl* + PF3*", "rev-vdW-DF2": [0.23, 0.46, 8.0, 8.9, 9.5], "r²SCAN+rVV10": [0.29, 0.5, 7.6, 8.6, 9.2], "optB88-vdW": [0.2, 0.46, 8.0, 8.8, 9.4], "RPBE": [0.17, 0.53, 7.3, 8.3, 9.0], "bonds_at_the_saddle": "Rh–P 3.26 Å", "log10_prefactor": 12.9}, {"step": "PF3* → PF3(g)", "times": "2", "rev-vdW-DF2": [1.81, 1.81, -1.8, 1.4, 3.5], "r²SCAN+rVV10": [2.28, 2.28, -6.7, -2.7, 0.1], "optB88-vdW": [1.81, 1.81, -1.8, 1.4, 3.6], "RPBE": [1.2, 1.2, 4.7, 6.7, 8.1], "log10_prefactor": 17.3}, {"step": "RhCl* → Rh* + Cl*", "rev-vdW-DF2": [-0.02, 0.23, 10.1, 10.5, 10.8], "r²SCAN+rVV10": [-0.03, 0.24, 10.0, 10.4, 10.8], "optB88-vdW": [0.03, 0.26, 9.7, 10.2, 10.6], "RPBE": [0.07, 0.32, 9.2, 9.7, 10.2], "bonds_at_the_saddle": "Rh–Cl 2.86 Å", "log10_prefactor": 12.5}, {"step": "Cl* + Si* → SiCl*", "times": "1/2", "rev-vdW-DF2": [-0.05, 0.69, 5.8, 7.0, 7.9], "r²SCAN+rVV10": [0.01, 0.82, 4.5, 6.0, 7.0], "optB88-vdW": [-0.11, 0.66, 6.2, 7.4, 8.2], "RPBE": [-0.49, 0.57, 7.1, 8.2, 8.9], "bonds_at_the_saddle": "Si–Cl 2.60 Å", "log10_prefactor": 13.1}, {"step": "SiCl* + Cl* → SiCl2*", "times": "1/2", "rev-vdW-DF2": [0.59, 0.7, 5.8, 7.0, 8.0], "r²SCAN+rVV10": [0.7, 0.83, 4.3, 5.8, 6.9], "optB88-vdW": [0.52, 0.63, 6.4, 7.6, 8.4], "RPBE": [0.44, 0.59, 6.9, 8.0, 8.8], "bonds_at_the_saddle": "Si–Cl 2.60 Å", "log10_prefactor": 13.2}, {"step": "SiCl2* → SiCl2(g)", "times": "1/2", "rev-vdW-DF2": [3.41, 3.41, -18.5, -12.4, -8.1], "r²SCAN+rVV10": [4.01, 4.01, -24.8, -17.6, -12.5], "optB88-vdW": [3.34, 3.34, -17.8, -11.8, -7.6], "RPBE": [2.53, 2.53, -9.1, -4.6, -1.5], "log10_prefactor": 17.6}, {"step": "Rh* → Rh(s)", "reaction_energy_eV": {"rev-vdW-DF2": -1.55, "r²SCAN+rVV10": -1.62, "optB88-vdW": -1.47, "RPBE": -1.36}}]}, {"dose": "SiH4", "sum": "1/2 SiH4(g) → H2(g) + 1/2 Si*", "steps": [{"step": "SiH4(g) → SiH* + 3 H*", "times": "1/2", "note": "No minimum was found for SiH4*, whose pieces stand for it.", "rev-vdW-DF2": [-3.41, 0.0, 5.2, 5.1, 5.1], "r²SCAN+rVV10": [-3.91, 0.0, 5.2, 5.1, 5.1], "optB88-vdW": [-3.11, 0.0, 5.2, 5.1, 5.1], "RPBE": [-2.52, 0.0, 5.2, 5.1, 5.1]}, {"step": "SiH* → Si* + H*", "times": "1/2", "rev-vdW-DF2": [-0.16, 0.56, 7.4, 8.4, 9.1], "r²SCAN+rVV10": [-0.17, 0.59, 7.1, 8.2, 8.9], "optB88-vdW": [-0.1, 0.58, 7.2, 8.2, 9.0], "RPBE": [-0.03, 0.62, 6.8, 7.9, 8.7], "bonds_at_the_saddle": "Si–H 1.55 Å", "log10_prefactor": 13.3}, {"step": "2 H* → H2*, with no saddle by assumption", "note": "Many starts of H2* fell apart as they relaxed on the learned potential PET-MAD, so the simulation lets it split and rejoin with no saddle, beside any path that has one. DFT didn't test that.", "reaction_energy_eV": {"rev-vdW-DF2": 0.57, "r²SCAN+rVV10": 0.62, "optB88-vdW": 0.53, "RPBE": 0.53}}, {"step": "H2* → H2(g)", "rev-vdW-DF2": [0.47, 0.47, 9.4, 10.2, 10.7], "r²SCAN+rVV10": [0.65, 0.65, 7.4, 8.6, 9.3], "optB88-vdW": [0.39, 0.39, 10.3, 10.9, 11.3], "RPBE": [0.22, 0.22, 12.0, 12.3, 12.6], "log10_prefactor": 14.3}]}]}, "competing_reactions": {"fastest_steps_of_each_reactant_and_ligand": {"RhCl(PF3)2*": [{"step": "RhCl(PF3)2* → Rh(PF3)2* + Cl*", "rev-vdW-DF2": [-0.06, 0.07, 12.2, 12.3, 12.4], "r²SCAN+rVV10": [0.01, 0.2, 10.8, 11.2, 11.5], "optB88-vdW": [-0.04, 0.06, 12.3, 12.5, 12.5], "RPBE": [-0.27, 0.0, 13.0, 13.1, 13.1], "bonds_at_the_saddle": "Rh–Cl 3.15 Å", "log10_prefactor": 13.0}, {"step": "RhCl(PF3)2* → RhCl(PF3)* + PF3*", "values": "as above"}, {"step": "RhCl(PF3)2* + Si* → Rh(PF3)2* + SiCl*", "note": "Its top is the highest of several saddles.", "rev-vdW-DF2": [-0.12, 0.27, 9.9, 10.4, 10.7], "r²SCAN+rVV10": [0.02, 0.36, 8.9, 9.6, 10.0], "optB88-vdW": [-0.15, 0.28, 9.7, 10.2, 10.6], "RPBE": [-0.76, 0.21, 10.5, 10.9, 11.1], "bonds_at_the_saddle": "Rh–Cl 2.41 Å, Cl–Si 2.50 Å", "log10_prefactor": 12.7}, {"step": "RhCl(PF3)2* → RhCl(PF3)2(g)", "rev-vdW-DF2": [3.33, 3.33, -16.4, -10.4, -6.2], "r²SCAN+rVV10": [3.86, 3.86, -22.2, -15.1, -10.2], "optB88-vdW": [3.39, 3.39, -17.1, -11.0, -6.7], "RPBE": [1.48, 1.48, 3.2, 5.8, 7.6], "log10_prefactor": 18.8}], "PF3*": [{"step": "PF3* → PF2* + F*", "rev-vdW-DF2": [0.43, 1.0, 2.6, 4.4, 5.6], "r²SCAN+rVV10": [0.32, 1.05, 2.0, 3.9, 5.3], "optB88-vdW": [0.46, 1.03, 2.2, 4.1, 5.4], "RPBE": [0.61, 1.19, 0.5, 2.7, 4.2], "bonds_at_the_saddle": "P–F 2.23 Å", "log10_prefactor": 13.1}, {"step": "PF3* → PF3(g)", "values": "as above"}]}, "the_precursor_alone": {"about": "One dose and purge of the precursor on the clean face at 400 °C, in rev-vdW-DF2's simulation.", "gases_given_off_less_taken_up_per_nm2": {"PF3(g)": 16, "[RhCl(PF3)2]2(g)": -3.3, "RhCl(PF3)2(g)": -1.6, "Cl2(g)": 0.57}, "left_on_each_nm2": {"Cl*": 7.1}, "doubt": "For its gases to leave at 400 °C, the model's crowding has to weaken their binding: Cl2's by at least 2.1 eV. On a real face they may stay, or react in another way.", "one_of_its_routes": "[RhCl(PF3)2]2(g) → 2 Rh(s) + 4 PF3(g) + 2 Cl*", "steps": [{"step": "[RhCl(PF3)2]2(g) → 2 RhCl(PF3)2*", "values": "as above"}, {"step": "RhCl(PF3)2* → RhCl(PF3)* + PF3*", "times": "2", "values": "as above"}, {"step": "RhCl(PF3)* → RhCl* + PF3*", "times": "2", "values": "as above"}, {"step": "PF3* → PF3(g)", "times": "4", "values": "as above"}, {"step": "RhCl* → Rh* + Cl*", "times": "2", "values": "as above"}, {"step": "Rh* → Rh(s)", "times": "2", "values": "as above"}]}, "by_thermodynamics": {"about": "Each reactant's most favourable overall reaction by itself or with the film, whatever its rate, among the calculated solids and this network's gases, by rev-vdW-DF2's free energy at 300 °C.", "[RhCl(PF3)2]2": {"reaction": "[RhCl(PF3)2]2(g) → 2 Rh(s) + 4 PF3(g) + Cl2(g)", "electronic energy, and free energy at 200, 300 and 400 °C with each gas at 1 bar, in eV": {"rev-vdW-DF2": [3.83, 0.48, -0.14, -0.76], "r²SCAN+rVV10": [5.17, 1.83, 1.2, 0.59], "optB88-vdW": [3.93, 0.59, -0.03, -0.65], "RPBE": [3.63, 0.29, -0.34, -0.95]}, "agreement": "The functionals disagree on the sign at 300 °C, where they differ by up to 1.54 eV, or 360% of its mean size."}, "SiH4": {"reaction": "2 Rh(s) + SiH4(g) → Rh2Si(s) + 2 H2(g)", "electronic energy, and free energy at 200, 300 and 400 °C with each gas at 1 bar, in eV": {"rev-vdW-DF2": [-2.31, -2.84, -2.94, -3.04], "r²SCAN+rVV10": [-2.44, -2.97, -3.07, -3.17], "optB88-vdW": [-2.1, -2.63, -2.73, -2.83], "RPBE": [-2.12, -2.65, -2.75, -2.85]}, "agreement": "The functionals agree on the sign at 300 °C, where they differ by up to 0.34 eV, or 12% of its mean size."}}, "decomposition_in_the_gas": {"method": "Single points in Gaussian bases in our DFT code, on PBE0-D3(BJ) structures, for the single steps that a search with the learned potential OrbMol-v2 found likeliest. Saddles have transition-state theory's rates, and bonds that break without one a ceiling, from rejoining at every collision. The rates are for 10 Pa of the vapour in 100 Pa of N2, and are forward ones alone, so less is lost where the products rejoin. Surfaces, chains and routes of several steps aren't counted, and can be far faster. Against 5 measured rates of silanes' and aluminium alkyls' eliminations at high pressure, the rates were off by a mean factor of 18.1 in ωB97M-V, 19.8 in PBE0-D3(BJ) and 86.0 in r²SCAN-D4. As free-energy barriers, in ωB97M-V, 8 differences between them of over 0.2 eV (0.68 on average) were 29% off, and 100% had the right sign. So ωB97M-V missed our pass mark (tenfold, with differences under 50% off and 85% right in sign). No transition metal's rate was checked, nor the slowing at low pressure. These rates aren't in the simulation.", "[RhCl(PF3)2]2": {"fastest_at_400_°C": "Rh2Cl2(PF3)4 → Rh2Cl2(PF3)3 + PF3", "log10 of a ceiling on the calculated channels' forward rate per second at 200, 300 and 400 °C": {"ωB97M-V": [-3.0, 1.0, 3.8], "PBE0-D3(BJ)": [-5.1, -0.7, 2.4], "r²SCAN-D4": [-7.0, -2.3, 1.1], "ωB97M(2)": [-5.8, -1.3, 1.9]}, "notes_on_the_results": {"doubts": ["The splitting of Rh2Cl2(PF3)4 isn't counted as decomposition. In ωB97M-V, under 0.1% of the formula units in 10 Pa are single RhCl(PF3)2 at 100 °C, and 0.626% at 400 °C. The total lacks their reactions with each other, and the oligomers' own channels, but for a neutral ligand's loss."]}}, "SiH4": {"fastest_at_400_°C": "SiH4 → SiH2 + H2", "doubts": ["This molecule is one of the check's. At 837 °C and high pressure, ωB97M-V's rate for single molecules is 7.4 times too slow."], "log10 of the calculated channels' forward rate per second at 200, 300 and 400 °C": {"ωB97M-V": [-13.9, -9.4, -6.3], "PBE0-D3(BJ)": [-14.8, -10.2, -6.9], "r²SCAN-D4": [-15.2, -10.5, -7.2], "ωB97M(2)": [-14.9, -10.2, -7.0], "CCSD(T)": [-14.4, -9.8, -6.7]}}}}, "simulated_growth": {"about": "Simulated every 25 °C. Growth is the metal's atoms a nm² in the last cycle, and counts from 0.15. It's unlimited, as in chemical vapour deposition, if it's over 30 or if a dose of the precursor by itself still deposits over a quarter as much after 200 to 1,900 s of it, on the shared steps, which lack any traps or routes that this cycle's add. That deposit may then still be changing, by tenfold or more. What one reactant deposits otherwise is named at about that share, and etching is a net loss of the metal. Such rates assume an endless supply of gas. Self-limited growth needn't be saturated, since the cycle may clear the residues that stop a reactant by itself. A window is where growth is self-limited, the metal's share of the deposit is within 9 at.% of the film's, the precursor doesn't go on depositing with its residues, and no foreign solid is named. One is named only if it's favoured at the end of every dose (in unlimited growth, of the precursor's), among the elements and the incomplete set of compounds, nearly all binary, that were calculated. The face also has to hold over one atom a nm² of each of its foreign elements, even if only in whole ligands, so a solid may be favoured within a window too. Of several, the one that gains most for each of its atoms is named, though another may be more stable. Where the cycles swing, and no solid passes that test in all of them, one that passes it in over half of them is named. All four functionals put every checked deposition from a halide, a carbonyl or RuO4 too far uphill, by about half of its enthalpy's mean size, so a lack of growth, or etching, may be false even where they agree.", "doubt": "RhCl3 (which is assumed to be as volatile as RhI3) leaves as fast as its vapour pressure in the model allows at 550 to 625 °C in r²SCAN+rVV10; 525 °C in optB88-vdW. That rate is an upper bound, and the pressure can be several powers of ten off, so any etching, onset or end of growth there is unsure. At 350 to 375 °C in rev-vdW-DF2; 175 to 200 and 325 to 375 °C in optB88-vdW; 175 to 300 °C in RPBE growth counts as unlimited only because it's over 30 atoms a nm². It may be saturated, since one layer of Si or B can reduce about 70. Growth counts as self-limited at 225 to 300 °C in optB88-vdW, though it's unlimited at a lower temperature. Only thresholds tell the two apart, so it may still rise in step with the dose. At 50 °C in RPBE the cycles don't settle, but swing, and their mean is given. Such swings need the model's uniform layer, and may not be real.", "rev-vdW-DF2": {"outcomes": {"50 to 75 °C": "self-limited growth, with solid RhSi favoured", "100 °C": "self-limited growth, with solid Rh5Si3 favoured", "125 to 300 °C": "self-limited growth, with solid Rh2Si favoured", "325 °C": "self-limited growth, with solid Rh2P favoured", "350 to 650 °C": "unlimited growth, with solid Rh2P favoured"}, "°C": [100, 150, 200, 250, 300, 350, 400], "Rh in a cycle": [26, 28, 29, 28, 28, 33, 46], "Rh from the precursor alone": [0, 0, 0, 0.012, 0.007, 0.14, 1.1], "still_changing_in_the_last_cycle": "650 °C"}, "r²SCAN+rVV10": {"outcomes": {"50 to 150 °C": "self-limited growth, with solid RhSi favoured", "175 °C": "self-limited growth, with solid Rh5Si3 favoured", "200 to 325 °C": "self-limited growth, with solid Rh2Si favoured", "350 to 400 °C": "self-limited growth, with solid Rh2P favoured", "425 to 650 °C": "unlimited growth, with solid Rh2P favoured"}, "°C": [100, 150, 200, 250, 300, 350, 400], "Rh in a cycle": [24, 26, 28, 29, 28, 26, 30], "Rh from the precursor alone": [0, 0, 0, 0, 0.018, 0.0062, 0.12]}, "optB88-vdW": {"outcomes": {"50 to 75 °C": "self-limited growth, with solid RhSi favoured", "100 °C": "self-limited growth, with solid Rh5Si3 favoured", "125 to 150 °C": "self-limited growth, with solid Rh2Si favoured", "175 °C": "unlimited growth, with solid Rh2Si favoured", "200 °C": "unlimited growth, with solid Rh2P favoured", "225 to 250 °C": "self-limited growth, with solid Rh2Si favoured", "275 to 300 °C": "self-limited growth, with solid Rh2P favoured", "325 to 650 °C": "unlimited growth, with solid Rh2P favoured"}, "°C": [100, 150, 200, 250, 300, 350, 400], "Rh in a cycle": [28, 29, 31, 27, 30, 43, 49], "Rh from the precursor alone": [0, 0, 0, 0.018, 0.011, 0.2, 1.5], "still_changing_in_the_last_cycle": "650 °C"}, "RPBE": {"outcomes": {"50 °C": "self-limited growth, with solid RhSi favoured", "75 to 150 °C": "self-limited growth, with solid Rh2Si favoured", "175 to 275 °C": "unlimited growth, with solid Rh2Si favoured", "300 to 575 °C": "unlimited growth", "600 to 650 °C": "unlimited growth, with solid Rh2P favoured"}, "°C": [100, 150, 200, 250, 300, 350, 400], "Rh in a cycle": [28, 28, 34, 38, 39, 41, 46], "Rh from the precursor alone": [0.0052, 0, 0, 0.047, 0.54, 2.9, 10], "where_the_layer_swings_from_cycle_to_cycle_so_that_the_last_ones'_mean_is_given": "50 °C"}, "rev-vdW-DF2, if every adsorbate crowds every other": {"50 to 650 °C": "no growth of Rh, with solid RhSi favoured"}, "rev-vdW-DF2, if a metal atom can join or leave the film with one halogen, as at a kink": {"50 to 100 °C": "self-limited growth, with solid Rh5Si3 favoured", "125 to 275 °C": "self-limited growth, with solid Rh2Si favoured", "300 to 325 °C": "self-limited growth, with solid Rh2P favoured", "350 to 650 °C": "unlimited growth, with solid Rh2P favoured"}}, "one_simulated_cycle": {"about": "Cycle 100 of rev-vdW-DF2's simulation at 200 °C, on each nm². Only the largest amounts are given.", "doses": [{"dose": "[RhCl(PF3)2]2", "gases_given_off_less_taken_up": {"PF3(g)": 58, "[RhCl(PF3)2]2(g)": -14, "SiCl2(g)": 8.3, "RhCl(PF3)2(g)": -0.25, "SiCl4(g)": 0.0091}, "left_after_its_purge": {"SiCl*": 8.1, "Cl*": 3.6, "RhCl3*": 1.4, "P*": 0.092}}, {"dose": "SiH4", "gases_given_off_less_taken_up": {"H2(g)": 25, "SiH4(g)": -17, "SiH3Cl(g)": 6.1, "SiCl2(g)": 2.2, "SiH2Cl2(g)": 0.84}, "left_after_its_purge": {"Si*": 16, "Cl*": 3.6, "P*": 0.094}}]}, "simulated_window_up_to_400_°C": {"rev-vdW-DF2": "none", "r²SCAN+rVV10": "none", "optB88-vdW": "none", "RPBE": "none", "agreement": "No functional has one.", "rev-vdW-DF2, if every adsorbate crowds every other": "none", "rev-vdW-DF2, if a metal atom can join or leave the film with one halogen, as at a kink": "none", "self-limited growth, without the window's other conditions": {"rev-vdW-DF2": "50 to 325 °C", "r²SCAN+rVV10": "50 to 400 °C", "optB88-vdW": "50 to 150 and 225 to 300 °C", "RPBE": "50 to 150 °C"}}}